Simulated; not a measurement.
{"material": "amorphous Ni₇₈Hf₂₂", "nominal_atomic_percent": {"Hf": 22.0, "Ni": 78.0}, "how_its_cells_were_made": "The learned potential PET-MAD-S 1.6 cooled 6 melts of about 100 atoms (starting temperature 1800 to 2000 K) at 15 to 44 K/ps, with its pressure corrected to DFT's, to 45% of their starting temperature, and then to 300 K in a few ps. VASP, in r²SCAN at one k-point, with collinear spin from a ferromagnetic start, then relaxed each glass's atoms and volume at 0 K. So fast a quench leaves more disorder than a real glass has, and the composition may really crystallise or unmix.", "cell": "Number 4 of 5. One cell's values scatter about the glass's.", "atoms_in_the_cell": {"Hf": 22, "Ni": 78}, "structure": {"method": "A learned potential's quench, relaxed in r²SCAN by VASP.", "cubic_cell_side_angstrom": 10.811, "positions_angstrom": {"Hf": [[4.81, 5.47, 2.83], [10.08, 9.23, 9.26], [8.12, 10.75, 2.86], [5.28, 0.47, 7.57], [2.28, 4.44, 0.82], [4.67, 7.95, 0.98], [0.69, 5.2, 5.3], [7.14, 4.99, 5.0], [9.15, 3.55, 3.04], [4.1, 1.97, 2.6], [0.14, 9.57, 2.96], [9.78, 10.25, 6.14], [2.75, 10.18, 10.11], [4.26, 6.56, 7.44], [8.57, 6.21, 9.26], [0.53, 2.13, 6.92], [9.26, 3.04, 9.45], [1.95, 8.79, 5.63], [10.2, 6.77, 1.3], [7.13, 8.52, 5.25], [4.05, 3.51, 9.05], [7.54, 0.49, 10.17]], "Ni": [[7.59, 5.81, 2.61], [9.47, 5.93, 3.98], [6.59, 2.51, 5.99], [1.28, 3.23, 9.36], [0.61, 8.95, 0.47], [8.55, 2.07, 1.18], [2.55, 6.55, 2.31], [1.72, 8.25, 8.66], [1.68, 2.47, 2.5], [4.18, 5.74, 10.47], [9.0, 9.17, 0.87], [10.73, 4.82, 10.56], [8.69, 8.05, 3.01], [4.87, 1.06, 4.95], [0.14, 2.62, 0.74], [9.38, 3.76, 5.75], [2.63, 4.37, 3.52], [6.28, 4.83, 9.17], [2.19, 3.98, 7.3], [0.41, 2.87, 4.38], [6.63, 9.57, 1.09], [10.75, 7.81, 7.21], [3.54, 9.42, 7.66], [6.56, 2.49, 8.45], [3.82, 7.86, 9.42], [2.68, 2.38, 4.83], [7.75, 10.37, 7.76], [2.14, 5.52, 9.19], [3.02, 10.57, 3.74], [5.56, 4.38, 6.96], [10.41, 1.22, 2.72], [6.35, 7.8, 2.95], [6.27, 5.45, 0.64], [9.16, 6.09, 6.49], [0.88, 0.99, 9.82], [4.99, 3.5, 4.48], [9.22, 1.52, 4.8], [3.57, 4.8, 5.7], [6.87, 1.95, 3.75], [6.81, 6.41, 7.17], [9.79, 0.72, 8.58], [0.17, 6.84, 9.52], [7.6, 8.8, 9.65], [8.54, 4.64, 0.71], [10.06, 0.36, 0.48], [2.78, 1.39, 8.38], [4.94, 1.29, 10.19], [8.48, 1.79, 7.06], [1.63, 0.34, 1.52], [5.92, 8.65, 7.65], [7.96, 4.24, 7.51], [7.18, 0.23, 5.42], [5.65, 10.26, 3.34], [4.67, 9.53, 5.52], [0.48, 4.79, 2.58], [4.09, 8.3, 3.52], [10.67, 4.78, 7.97], [2.75, 2.01, 0.16], [5.32, 9.69, 9.79], [6.6, 3.65, 2.23], [6.84, 3.04, 10.68], [2.87, 0.42, 6.15], [4.12, 2.55, 6.66], [4.73, 3.55, 0.7], [8.43, 8.17, 7.42], [1.82, 6.43, 7.05], [6.04, 7.12, 9.61], [0.75, 7.23, 3.59], [4.26, 10.53, 1.33], [2.17, 7.22, 0.12], [7.6, 7.33, 0.78], [2.45, 8.93, 1.96], [0.88, 0.53, 4.74], [9.83, 8.01, 5.1], [6.26, 1.23, 1.48], [2.86, 6.66, 4.68], [5.26, 6.81, 5.09], [1.13, 10.4, 7.67]]}}, "density": {"method": "The volume that VASP's r²SCAN gave after the learned potential's quench.", "known_error": "Against 31 measured amorphous metals it was 3% high on average, and its root-mean-square error in a change was 9%.", "g_per_cm3": 11.2}}